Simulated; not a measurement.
{"formula": "Ba3SrTc2N6", "space_group": "P-3m1", "property": "electric field gradients and quadrupole couplings", "method": {"name": "r²SCAN", "program": "dft", "known_error": "In our tests on 74 crystals, 83 quadrupole couplings of various elements lay typically 10% from the measured ones, and within 25% four times in five, though small ones can be far off."}, "notes": ["The gradients are for atoms at rest. Vzz is the tensor's principal value of largest size. A coupling is the size of eQVzz/h, for the isotope's tabulated quadrupole moment Q (Stone, IAEA, INDC(NDS)-0833, 2021). A site's number counts its element's sites in the structure's order.", "The remaining notes are on the crystal's structure and ground state.", "The gap in r²SCAN is typically 20 to 30% too narrow, by our tests."], "structure": {"cell": {"a": 6.348, "c": 7.376}, "sites": [["Ba", "1a", 0, 0, 0], ["Ba", "2d", "1/3", "2/3", 0.2789], ["Sr", "1b", 0, 0, 0.5], ["Tc", "2d", "1/3", "2/3", 0.7628], ["N", "6i", 0.174, 0.826, 0.7304]], "relaxed_in": "r²SCAN", "starting_structure": "a calculated one from the Alexandria database"}, "values": {"sites": {"Ba1": {"Vzz_1e21_V_per_m2": -13.8, "asymmetry": 0.0, "isotope": "137Ba", "quadrupole_coupling_size_MHz": 78.9, "highest_NQR_line_MHz": 39.4}, "Ba2": {"Vzz_1e21_V_per_m2": 6.21, "asymmetry": 0.0, "isotope": "137Ba", "quadrupole_coupling_size_MHz": 35.5, "highest_NQR_line_MHz": 17.7}, "Sr": {"Vzz_1e21_V_per_m2": -9.39, "asymmetry": 0.0, "isotope": "87Sr", "quadrupole_coupling_size_MHz": 69.2, "highest_NQR_line_MHz": 11.5}, "Tc": {"Vzz_1e21_V_per_m2": 22.7, "asymmetry": 0.0, "isotope": "99Tc", "quadrupole_coupling_size_MHz": 70.7, "highest_NQR_line_MHz": 11.8}, "N": {"Vzz_1e21_V_per_m2": 6.57, "asymmetry": 0.31, "Vzz_axis": "at 82° to its shortest bond (to Tc)", "isotope": "14N", "quadrupole_coupling_size_MHz": 3.25, "highest_NQR_line_MHz": 2.69}}}, "ground_state": {"method": "r²SCAN", "program": "dft", "energy_above_hull_meV_per_atom": 8, "magnetic_order": "none"}, "notes_on_the_results": {"notes": ["By Löwdin's projections, N's p orbital along the axis of Vzz holds 1.20 electrons, and the two across it 1.43 each on average. These counts move charge from anions to cations, so they compare only between sites with like neighbours, and to about 0.03 electron. In our tests such counts followed large changes of a gradient, but not always those of about 10%."]}, "run_times": {"this_property": ["r²SCAN single point with electric field gradients (12 atoms, 144 k-points): 15 s on 4 vCPUs (Intel Xeon).", "r²SCAN single point (12 atoms, 144 k-points): 22 s on 4 vCPUs (Intel Xeon).", "Together these used 2.5 vCPU-minutes."]}}